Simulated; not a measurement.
{"formula": "TmNiGa", "space_group": "Pnma", "property": "relaxed structure and formation energy", "method": {"name": "r²SCAN", "program": "our DFT code", "known_error": "On compounds of trivalent lanthanides with 4f in the core in our tests, it missed measured volumes by 1.5% and five formation enthalpies by 0.1 eV per atom on average. Its competing phases and elements may have used one too. Put on one zero, their energies agreed within 0.13 meV per atom in nine of ten, but about one magnetic run in fifty ended in another state."}, "notes": ["The hull is built from a list of measured and predicted phases of these elements, in the same method. Most of those were relaxed by a learned potential and then loosely by DFT, which in a few left the potential's cell as it was.", "The states at the Fermi level are averaged over about 0.1 eV.", "Tm is calculated as trivalent, with its 4f electrons held in the core, so their moment and levels are left out. Its PAW file is pslibrary's, regenerated with an added f projector that was set by agreement with VASP.", "Holding 4f in the core leaves false steps in formation energy from one lanthanide to the next. The energy above the hull mostly cancels these steps. A frozen 4f shell overstates the lanthanides' contraction. In our r²SCAN tests against measured cells, insulators' volumes were typically 2% too large with Pr or Nd and 1 to 2% too small with Dy to Tm, against 0.5% too large with Y, La or Lu."], "values": {"formation_energy_eV_per_atom": -0.703, "energy_above_hull_meV_per_atom": 0, "band_gap_eV": 0.0, "states_at_fermi_level_per_eV_per_atom": 0.54, "unenhanced_sommerfeld_coefficient_mJ_per_K2_per_mol_of_atoms": 1.28, "density_g_per_cm3": 9.66, "volume_Å3_per_atom": 17.04, "magnetic_order_without_4f_moments": "none", "dimensions_of_bonding": 3, "is_polar": false, "nearest_neighbours_Å": {"Ni–Ga": 2.46, "Tm–Ni": 2.78}, "neighbours": {"Tm": "6 Ni at 2.78 to 3.24 Å, 6 Ga at 2.95 to 3.07 Å and 4 Tm (2 at 3.45 and 2 at 3.54 Å)", "Ni": "4 Ga (2 at 2.46, 1 at 2.48 and 1 at 2.61 Å) and 6 Tm at 2.78 to 3.24 Å", "Ga": "4 Ni (2 at 2.46, 1 at 2.48 and 1 at 2.61 Å) and 6 Tm at 2.95 to 3.07 Å"}, "shortest_distances_of_other_pairs_Å": {"Ga–Ga": 3.39, "Ni–Ni": 3.78}, "lowest_mixture_of_other_formulas": [{"formula": "Tm2Ni2Ga", "space_group": "Immm", "share_of_atoms": 0.556, "formation_energy_eV_per_atom": -0.631, "structure_is_from": "the Materials Project"}, {"formula": "TmNiGa2", "space_group": "Cmcm", "share_of_atoms": 0.444, "formation_energy_eV_per_atom": -0.713, "structure_is_from": "the Materials Project"}], "energy_above_that_mixture_meV_per_atom": -36}, "structure": {"cell": {"a": 6.721, "b": 4.226, "c": 7.197}, "sites": [["Tm", "4c", 0.0169, 0.25, 0.1968], ["Ni", "4c", 0.2901, 0.25, 0.9059], ["Ga", "4c", 0.178, 0.25, 0.5783]], "relaxed_in": "r²SCAN", "before_relaxation": {"source": "a calculated one from the Materials Project", "space_group": "Pnma", "cell": {"a": 6.718, "b": 4.232, "c": 7.191}, "sites": [["Tm", "4c", 0.0172, 0.25, 0.1971], ["Ni", "4c", 0.2894, 0.25, 0.9065], ["Ga", "4c", 0.1781, 0.25, 0.5789]]}}, "notes_on_the_results": {"notes": ["DFT reaches this structure both by itself and after a learned potential has taken the relaxation's first steps. No distortion of lower symmetry was looked for, except any that an order of spins or orbitals brings, so the crystal may be unstable against one.", "The formation energy is relative to hcp Tm (taken without spin, though weak 5d moments would lower it by about 25 meV per atom), ferromagnetic fcc Ni and α-Ga.", "Learned potentials relaxed some other structures of this formula and put them higher, and DFT didn't calculate them, so one may still be lower. The nearest are in space groups P-62m and C2/m, and are estimated to lie about 30 and 45 meV per atom higher.", "The relaxed crystal is itself among the listed phases, one from the Materials Project, and the Materials Project or the COD lists a sample in its space group.", "No lower state came from starting with parallel or opposed spins."]}, "run_times": {"relaxation_and_ground_state": ["The learned potential PET-OMat, first guess at the structure, which DFT may not use (12 atoms): 10 s on 4 vCPUs (Intel Xeon).", "Our DFT code, r²SCAN single point, 13 runs: from 13 s (12 atoms, 160 k-points, light settings) to 97 s (24 atoms, 96 k-points, spin-polarised, light settings) on 4 vCPUs, summing to 8.1 min.", "Our DFT code, r²SCAN relaxation, 3 runs (12 atoms): from 12 s (72 k-points, 3 steps) to 2.2 min (450 k-points, 4 steps) on 4 vCPUs, summing to 3.0 min.", "Our DFT code, r²SCAN single point with band energies (12 atoms, 224 k-points, bands at 204 k-points): 25 s on 4 vCPUs (Intel Xeon 6975P-C).", "Together these used 47 vCPU-minutes."]}}